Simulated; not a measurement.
{"material": "amorphous SiO₂/largely crystalline HfO₂ with an oxide layer of 50% Gd and 50% Ti", "family": "dipole layers between amorphous silica and largely crystalline hafnia", "design": {"dopant": "Gd", "codopant": "Ti", "share": 50}, "added_cations_1e14_per_cm2": {"Gd": 3.63, "Ti": 3.63}, "method": "Learned potentials made this structure. NEP89 quenched the two films, and PET-MAD relaxed them, and then, with every mass set to 25 u, melted the middle of the stack at 5000 K, held it at 3200 K for 4.5 ps, cooled it to 1400 K in 9 ps and then to 100 K, and relaxed it. r²SCAN in VASP at 420 eV (PAW, Γ point, dipole correction) then relaxed it for up to 12 steps, towards 0.12 eV/Å. Atoms tagged 0 stayed where the potentials put them, and those tagged 2 moved as one body. A threshold shift is the vacuum step of a blank, which is the same stack with a layer of HfO₂, less this stack's. The learned potential is poor for open 4f shells, so it melted Y in place of Gd, and only the DFT relaxation tells the two apart. There Gd is trivalent, with its 4f electrons held in the core, so their levels are left out of the gap. Our DFT code has no PAW file of Eu, Gd or Yb with 4f in the core, so VASP calculated these cells. The undoped ones are our DFT code's.", "check_against_measurements": "This method missed its check: for six elements, differences between mean shifts were 0.32 V off, where 0.25 was allowed and predicting no change gives 0.44. That supports a large change's direction, and not its size. The other quantities are unchecked. Measured with Gd alone, in other stacks: about −0.35 V from a cap of unknown dose, though +0.11 V without the gate's silicon overlayer (Caraveo-Frescas et al., Applied Physics Letters, 2012). Measured with Ti alone, in other stacks: about +0.25 V for 1 nm of its oxide (Maeng et al., Applied Physics Letters 96, 082905, 2010).", "limits": "There is no silicon channel, gate metal or fixed charge, and the layer was put at the interface by hand. The potentials have no explicit long-range electrostatics. PET-MAD's energies favour large dipoles more than r²SCAN's do, so it probably exaggerates differences between layers. The slab's free faces can set its gap. The melt's height is fixed by an assumed volume for each oxide, which the added thickness mostly repeats.", "note": "This is one small glass. Its step scatters from glass to glass by 0.6 to 1.2 V, depending on the layer, so only the mean of many is a prediction. A state's shares are of its weight inside VASP's PAW spheres, and another division would give other shares.", "zero_of_the_shifts": "The blank only adds HfO₂ to HfO₂, which should shift nothing, yet its vacuum step lies 0.26 ± 0.05 V from that of the stack with no layer, for an unknown cause. So the zero of these shifts is unsure by about that much, and those from the blank were mostly more negative than the measured ones.", "threshold_shift_of_all_cells_V": {"mean": -0.309, "standard_error": 0.072, "cells": 126, "mean_from_the_stack_with_no_layer": -0.04}, "r2SCAN": {"vacuum_step_hafnia_less_silica_eV": -1.038, "slab_gap_eV": 3.368, "highest_filled_state_shares": {"Si": 0.0, "O": 0.93, "Hf": 0.02, "Gd": 0.03, "Ti": 0.01}, "lowest_empty_state_shares": {"Si": 0.0, "O": 0.08, "Hf": 0.06, "Gd": 0.0, "Ti": 0.86}, "threshold_shift_V": 0.417, "largest_force_left_eV_per_angstrom": 0.161, "dopants": {"Gd": {"effective_coordination_number": 6.0, "oxygen_bond_angstrom": 2.326, "share_of_its_oxygens_on_Si": 0.41, "share_of_its_oxygens_on_Hf": 0.55}, "Ti": {"effective_coordination_number": 4.44, "oxygen_bond_angstrom": 1.868, "share_of_its_oxygens_on_Si": 0.22, "share_of_its_oxygens_on_Hf": 0.67}}, "Si_O_Si_bridges": 40, "oxygens_on_one_Si": 17, "O_O_bonds": 0}, "structure_from_the_learned_potentials": {"cell_angstrom": [10.5, 10.5, 29.0], "elements": "Si O O Si Si O O O O Si O O O Si O Si O Si O O O O Si O Si Si Si Si O O Si O O O Si Si Si Si O O O O Si O O O Si O O O O O O O O Si O O O O O O O O O Si O Si O Si O Si O O O Hf O O Hf O Hf Hf Hf O O Hf Hf O Hf O O O Hf O Hf O O O O O Hf Hf O O Hf O Hf O O O O O O Hf Hf O O Hf O O O O O Hf O Hf O O O Hf O Hf O O O Hf Hf O O Hf O O O O Gd Gd O O O Ti O O O O O Ti O O Gd Ti O Gd O Ti O O", "tags": "0111101011101010110111000111001100110100100001010011111111011110001000012122112121212112222112111121222122111121111221221211222222122112121121211111111111111111111111", "positions_angstrom": [[6.169, 8.598, 8.437], [0.501, 0.236, 11.495], [9.774, 3.139, 9.735], [9.61, 10.125, 10.923], [4.644, 5.448, 14.974], [3.147, 6.063, 6.677], [5.609, 5.924, 11.493], [7.966, 6.501, 5.934], [5.513, 8.022, 9.811], [7.101, 9.658, 12.872], [0.428, 5.833, 18.204], [3.481, 0.656, 8.097], [4.211, 4.942, 13.479], [1.668, 5.991, 7.368], [6.518, 8.304, 12.214], [1.436, 3.488, 6.068], [4.774, 9.634, 15.312], [1.296, 1.416, 12.307], [7.749, 8.847, 8.628], [4.086, 5.171, 18.548], [4.956, 1.198, 10.125], [1.762, 7.644, 11.309], [9.06, 3.06, 6.414], [9.16, 4.525, 7.058], [2.323, 1.757, 8.285], [10.276, 3.906, 11.089], [4.358, 4.98, 11.868], [1.8, 6.27, 10.453], [2.502, 4.258, 5.055], [5.231, 5.897, 5.277], [8.694, 7.767, 9.392], [9.062, 4.228, 12.119], [0.892, 1.212, 8.806], [1.892, 6.64, 8.847], [6.337, 7.26, 11.006], [9.082, 4.797, 13.672], [6.396, 6.218, 6.421], [1.826, 8.095, 12.883], [6.425, 4.864, 7.358], [9.197, 1.808, 7.447], [7.698, 9.289, 14.33], [5.918, 7.503, 7.277], [6.14, 3.351, 6.782], [2.119, 2.193, 6.732], [5.834, 2.175, 7.851], [2.888, 2.708, 9.506], [3.899, 4.96, 5.705], [0.394, 8.562, 13.414], [10.445, 3.09, 5.474], [4.702, 3.563, 6.032], [6.6, 1.662, 15.783], [2.937, 1.402, 11.918], [0.514, 5.294, 10.669], [0.82, 2.883, 11.821], [5.375, 6.879, 15.075], [3.836, 2.202, 10.753], [4.603, 3.433, 11.435], [9.045, 0.623, 9.784], [7.493, 2.953, 5.899], [3.09, 5.458, 10.999], [7.802, 6.886, 10.423], [9.76, 8.648, 10.254], [0.182, 5.068, 13.927], [9.209, 6.753, 8.265], [0.376, 6.528, 6.447], [5.028, 0.92, 8.516], [8.534, 10.158, 12.167], [9.854, 1.72, 8.93], [5.696, 10.062, 8.016], [9.309, 6.097, 6.817], [1.32, 4.409, 7.428], [5.568, 4.698, 19.124], [7.333, 10.114, 22.127], [5.487, 8.724, 20.24], [2.079, 2.378, 23.893], [5.583, 3.75, 22.417], [2.414, 6.857, 13.772], [9.253, 8.806, 16.444], [3.835, 6.333, 23.52], [2.102, 8.605, 20.274], [2.082, 3.748, 22.42], [4.199, 0.198, 13.871], [9.082, 9.0, 22.42], [5.568, 3.613, 20.394], [5.585, 5.188, 23.944], [7.401, 2.162, 19.66], [0.46, 7.158, 19.943], [7.331, 7.588, 21.936], [0.335, 6.335, 23.52], [0.33, 7.587, 21.936], [9.082, 7.629, 23.893], [7.329, 0.498, 18.308], [2.205, 9.812, 18.442], [5.584, 10.438, 23.943], [2.092, 4.44, 18.3], [3.44, 8.099, 18.057], [0.324, 3.299, 18.413], [8.908, 3.569, 20.243], [2.08, 7.628, 23.895], [0.383, 0.46, 18.321], [2.082, 8.999, 22.421], [7.334, 6.334, 23.519], [3.827, 7.587, 21.937], [8.229, 3.008, 17.741], [0.333, 1.085, 23.518], [0.332, 10.112, 22.13], [0.464, 1.906, 19.826], [4.219, 0.232, 18.319], [2.27, 0.842, 19.903], [2.11, 6.002, 19.957], [0.329, 2.336, 21.934], [0.347, 8.427, 18.384], [3.094, 2.626, 17.742], [9.139, 4.694, 18.484], [7.283, 7.195, 19.846], [9.082, 10.438, 23.943], [3.826, 2.336, 21.934], [4.935, 2.525, 16.4], [0.334, 4.864, 22.13], [2.083, 10.437, 23.944], [2.053, 10.024, 16.45], [5.58, 2.38, 23.889], [5.613, 3.025, 18.279], [3.75, 7.141, 19.81], [2.085, 5.186, 23.945], [3.833, 1.086, 23.518], [9.08, 2.38, 23.889], [3.833, 4.863, 22.13], [5.58, 7.629, 23.891], [9.083, 3.75, 22.418], [8.611, 3.616, 14.719], [7.333, 1.086, 23.516], [3.832, 10.112, 22.13], [9.091, 1.001, 19.968], [7.048, 5.28, 18.652], [5.582, 9.0, 22.419], [3.935, 2.014, 19.676], [7.328, 2.339, 21.933], [2.24, 3.377, 20.146], [9.083, 9.899, 18.582], [9.084, 5.188, 23.943], [9.034, 8.779, 20.256], [7.334, 4.865, 22.128], [5.519, 6.166, 20.171], [7.435, 7.393, 15.443], [3.325, 8.126, 15.711], [9.099, 6.247, 19.901], [8.796, 6.13, 16.859], [3.599, 1.765, 15.06], [8.245, 2.382, 15.989], [1.036, 1.145, 13.874], [5.73, 0.953, 20.176], [7.179, 8.503, 18.33], [5.45, 4.234, 15.657], [2.929, 9.271, 13.259], [5.811, 10.03, 18.928], [9.649, 1.242, 15.888], [1.041, 7.073, 15.849], [9.825, 9.966, 14.508], [1.56, 5.53, 14.98], [8.229, 6.116, 13.958], [1.475, 1.76, 16.041], [1.456, 4.08, 16.184], [10.198, 7.289, 16.973], [3.315, 5.736, 15.868], [5.934, 0.258, 12.884]]}, "structure_after_r2SCAN": {"cell_angstrom": [10.5, 10.5, 29.0], "elements": "Si O O Si Si O O O O Si O O O Si O Si O Si O O O O Si O Si Si Si Si O O Si O O O Si Si Si Si O O O O Si O O O Si O O O O O O O O Si O O O O O O O O O Si O Si O Si O Si O O O Hf O O Hf O Hf Hf Hf O O Hf Hf O Hf O O O Hf O Hf O O O O O Hf Hf O O Hf O Hf O O O O O O Hf Hf O O Hf O O O O O Hf O Hf O O O Hf O Hf O O O Hf Hf O O Hf O O O O Gd Gd O O O Ti O O O O O Ti O O Gd Ti O Gd O Ti O O", "tags": "0111101011101010110111000111001100110100100001010011111111011110001000012122112121212112222112111121222122111121111221221211222222122112121121211111111111111111111111", "positions_angstrom": [[6.169, 8.598, 8.437], [0.534, 0.208, 11.452], [9.776, 3.152, 9.699], [9.644, 10.1, 10.881], [4.685, 5.296, 14.959], [3.147, 6.063, 6.677], [5.614, 5.918, 11.517], [7.966, 6.501, 5.934], [5.524, 8.005, 9.809], [7.133, 9.642, 12.847], [0.598, 5.722, 17.976], [3.481, 0.656, 8.097], [4.191, 4.83, 13.462], [1.668, 5.991, 7.368], [6.498, 8.3, 12.217], [1.436, 3.488, 6.068], [4.93, 9.53, 15.108], [1.313, 1.408, 12.25], [7.749, 8.847, 8.628], [4.271, 5.048, 18.365], [4.97, 1.18, 10.12], [1.85, 7.643, 11.218], [9.06, 3.06, 6.414], [9.16, 4.525, 7.058], [2.323, 1.757, 8.285], [10.27, 3.915, 11.054], [4.377, 4.946, 11.854], [1.836, 6.24, 10.428], [2.502, 4.258, 5.055], [5.231, 5.897, 5.277], [8.7, 7.766, 9.386], [9.029, 4.256, 12.041], [0.892, 1.212, 8.806], [1.892, 6.64, 8.847], [6.343, 7.249, 11.014], [9.048, 4.823, 13.597], [6.396, 6.218, 6.421], [1.912, 8.036, 12.792], [6.425, 4.864, 7.358], [9.197, 1.808, 7.447], [7.731, 9.278, 14.301], [5.918, 7.503, 7.277], [6.14, 3.351, 6.782], [2.119, 2.193, 6.732], [5.834, 2.175, 7.851], [2.91, 2.719, 9.484], [3.899, 4.96, 5.705], [0.467, 8.444, 13.316], [10.445, 3.09, 5.474], [4.702, 3.563, 6.032], [6.698, 1.514, 15.62], [2.948, 1.399, 11.864], [0.54, 5.289, 10.664], [0.796, 2.869, 11.79], [5.411, 6.728, 15.037], [3.862, 2.203, 10.725], [4.657, 3.416, 11.392], [9.05, 0.623, 9.785], [7.493, 2.953, 5.899], [3.113, 5.401, 10.967], [7.815, 6.899, 10.433], [9.807, 8.636, 10.2], [0.157, 5.089, 13.825], [9.209, 6.753, 8.265], [0.376, 6.528, 6.447], [5.028, 0.92, 8.516], [8.582, 10.086, 12.132], [9.854, 1.72, 8.93], [5.696, 10.062, 8.016], [9.309, 6.097, 6.817], [1.32, 4.409, 7.428], [5.755, 4.556, 18.908], [7.506, 9.95, 21.882], [5.676, 8.587, 20.02], [2.253, 2.215, 23.648], [5.757, 3.586, 22.173], [2.539, 6.769, 13.618], [9.406, 8.781, 16.356], [4.008, 6.17, 23.276], [2.281, 8.462, 20.067], [2.256, 3.585, 22.175], [4.28, 0.129, 13.734], [9.256, 8.836, 22.175], [5.757, 3.472, 20.176], [5.759, 5.024, 23.699], [7.587, 1.998, 19.449], [0.651, 7.009, 19.71], [7.505, 7.424, 21.691], [0.508, 6.171, 23.276], [0.503, 7.423, 21.691], [9.256, 7.466, 23.649], [7.507, 0.319, 18.107], [2.39, 9.691, 18.277], [5.758, 10.275, 23.698], [2.282, 4.367, 18.031], [3.665, 8.023, 17.895], [0.512, 3.189, 18.154], [9.121, 3.42, 20.019], [2.253, 7.465, 23.651], [0.578, 0.378, 18.101], [2.255, 8.835, 22.177], [7.508, 6.171, 23.275], [4.001, 7.423, 21.692], [8.361, 2.886, 17.593], [0.506, 0.922, 23.273], [0.506, 9.949, 21.885], [0.636, 1.827, 19.595], [4.388, 0.189, 18.057], [2.446, 0.738, 19.681], [2.295, 5.88, 19.693], [0.502, 2.173, 21.689], [0.545, 8.331, 18.211], [3.241, 2.557, 17.548], [9.314, 4.579, 18.268], [7.457, 7.064, 19.59], [9.256, 10.274, 23.699], [4.0, 2.173, 21.69], [5.03, 2.325, 16.258], [0.508, 4.7, 21.886], [2.257, 10.274, 23.699], [2.213, 9.883, 16.31], [5.754, 2.216, 23.644], [5.764, 2.894, 18.08], [3.955, 6.993, 19.6], [2.259, 5.023, 23.7], [4.007, 0.922, 23.274], [9.254, 2.216, 23.645], [4.007, 4.699, 21.885], [5.754, 7.466, 23.647], [9.257, 3.587, 22.173], [8.626, 3.582, 14.59], [7.507, 0.922, 23.272], [4.006, 9.949, 21.885], [9.284, 0.882, 19.724], [7.234, 5.143, 18.437], [5.756, 8.837, 22.174], [4.097, 1.914, 19.471], [7.502, 2.175, 21.688], [2.398, 3.268, 19.923], [9.305, 9.807, 18.336], [9.258, 5.025, 23.699], [9.125, 8.644, 19.976], [7.507, 4.702, 21.883], [5.72, 6.027, 19.965], [7.422, 7.418, 15.508], [3.441, 8.02, 15.563], [9.282, 6.116, 19.674], [8.944, 6.053, 16.714], [3.684, 1.647, 14.92], [8.311, 2.299, 15.832], [1.081, 1.103, 13.806], [5.886, 0.825, 19.936], [7.203, 8.263, 17.995], [5.504, 4.063, 15.568], [2.993, 9.219, 13.165], [5.957, 9.89, 18.682], [9.714, 1.164, 15.779], [1.174, 6.976, 15.657], [9.888, 9.896, 14.367], [1.655, 5.411, 14.756], [8.197, 6.128, 13.924], [1.526, 1.658, 15.989], [1.532, 3.96, 15.934], [10.354, 7.202, 16.788], [3.355, 5.597, 15.861], [6.016, 0.293, 12.781]]}, "run_times": ["melt and quench of 2 cells with the learned potential PET-MAD, 64 runs (166 atoms): 3,699 to 5,642 s each on 4 vCPUs (AMD EPYC).", "r²SCAN relaxation in VASP, 128 runs (166 atoms): 1,316 to 18,866 s each on 16 vCPUs (AMD EPYC, Intel Xeon).", "HSE06 single point in VASP, 4 runs (166 atoms): 1,279 to 2,992 s each on 16 vCPUs (AMD EPYC, Intel Xeon)."]}